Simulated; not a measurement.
{"formula": "ScPd2Si3", "space_group": "C2/m", "property": "optical response and colour of a metal", "method": {"name": "r²SCAN", "program": "dft", "known_error": "In our tests on 21 metals, its reflectance near 633 nm missed the measured one by 4 percentage points in the median, but by 19 to 28 in copper, TiN and AuAl₂, and in an earlier test by 38 in VN."}, "notes": ["The spectrum is that of independent particles, without local fields or spin–orbit coupling. The free electrons' damping isn't calculated, but taken as 0.1 eV. The transitions between bands are smeared by 0.1 eV, and their lifetimes, which would smooth peaks and dips, are left out.", "A reflectance is a flat surface's at normal incidence, and the colour is that of its mirror reflection in daylight. They and ε are means over polarisations. The film is free-standing and has that mean ε, and the sunlight is AM1.5G. The sphere is far smaller than the wavelength, and a value for a range is a mean over photon energy.", "The lowest plasmon is taken as the first energy at which ε₁ rises through zero with an ε₂ under 2, or under 5 if that zero is sharp. The strongest peak of energy loss can lie far higher. Over 8 eV ε₁ often grazes zero, so the plasmon can be many eV wide, and another zero could have counted. Its energy hasn't been tested against measurement."], "structure": {"cell": {"a": 5.621, "b": 5.647, "c": 12.664, "beta": 102.92}, "sites": [["Sc", "4i", 0.1519, 0, 0.7949], ["Pd", "4g", 0, 0.2507, 0], ["Pd", "4i", 0.4175, 0, 0.3036], ["Si", "4i", 0.307, 0, 0.1145], ["Si", "8j", 0.1759, 0.2171, 0.4067]], "relaxed_in": "r²SCAN", "starting_structure": "a calculated one from the Alexandria database"}, "values": {"unscreened_plasma_energy_of_free_electrons_eV": 3.88, "least_unscreened_plasma_energy_over_polarisations_eV": 2.81, "polarisation_of_plasmon_and_onset": "in the direction in which the crystal conducts best", "lowest_plasmon_eV": 17.83, "interband_onset_eV": null, "reflectance_percent": {"450 nm": 46, "550 nm": 49, "633 nm": 51, "650 nm": 51}, "permittivity_at_633_nm": {"ε1": 2.6, "ε2": 19}, "interband_ε2": {"0.5 eV": 60, "0.75 eV": 33, "1 eV": 27, "1.25 eV": 20, "1.5 eV": 16, "2 eV": 18, "3 eV": 15, "5 eV": 8.3}, "colour_CIELAB": {"L*": 75, "a*": 1, "b*": 3, "C*": 3}, "sunlight_absorbed_by_an_opaque_piece_percent": 45, "daylight_through_a_10_nm_film_percent": 26, "width_of_hyperbolic_range_eV": 0.0, "absorption_of_a_small_sphere_in_water_um2_per_um3": {"400 to 700 nm": 15, "700 to 1350 nm": 7.0}, "mean_interband_ε2_from_800_to_2500_nm": 28}, "ground_state": {"method": "r²SCAN", "program": "dft", "energy_above_hull_meV_per_atom": 71, "magnetic_order": "none"}, "notes_on_the_results": {"notes": ["The free electrons' plasma energy is 3.88 eV (4.4 along b, 4.2 at 5° from a and 2.8 nearly perpendicular to the ab plane). The plasmon is given for light polarised in the direction in which the crystal conducts best. That polarisation's ε₁ first rises through zero at 1.45 eV, but with an ε₂ of 13 that is too damped to count as a plasmon. The lowest zero that is sharp, or has little loss, is the plasmon at 17.83 eV.", "For light polarised in the direction in which the crystal conducts best, the ε₂ of the transitions between bands is already over 1 at 0.3 eV, the lowest energy that is looked at, so no onset is given. A clear window, in which it stays under 1 just above the plasmon, is looked for only where the plasmon lies under 5 eV.", "At 633 nm, by axis, ε is −0.23 + 17i at 14° from c, 2.2 + 19i along b and 5.9 + 20i at 27° from a.", "The absorption of a small sphere of it in water has no strong, clear peak between 0.5 and 5 eV, but rises to 61 μm² per μm³ by 5 eV. The sphere's plasmon needs ε₁ near −3.5 and a small ε₂.", "From 2.64 eV to 3.95 eV, ε₁ is negative for one polarisation and positive for another, and that is the widest of several such stretches. But to count as hyperbolic it has to be larger in size than ε₂ in both, and no such range is 0.05 eV wide. Within that stretch it comes nearest at 3.55 eV, where ε is −1.8 + 12i at 11° from a and 2.3 + 15i at 24° from c."]}, "run_times": {"this_property": ["r²SCAN single point with independent-particle optics (12 atoms, 363 k-points, 151 bands, k·p interpolation between the k-points): 48 s on 16 vCPUs (AMD EPYC)."]}}